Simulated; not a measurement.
{"conductor": "NiSi (MnP type)", "space_group": "Pnma (62)", "shape": "a free-standing (010) film", "atoms_in_the_bare_cut's_repeat": "Ni14Si14", "cover_on_the_upper_face": "O", "nominal_thickness_nm_at_r²SCAN's_lattice": 1.17, "series": ["The (010) films of NiSi (MnP type), with O on the upper face", "Covers on the 1.17 nm (010) film of NiSi (MnP type)"], "about": "The ballistic conductance counts the channels that are open along the current, with the atoms at rest. It's the most that this perfect periodic structure could pass, with ideal contacts, and isn't a resistivity: a real line conducts far less once it's longer than a mean free path, and roughness can scatter its surface's states most.", "method": "Plane-wave PAW DFT in VASP, in r²SCAN, PBEsol and RPBE, at 450 eV, with the datasets O, Si and Ni, about 13 Å of vacuum and no dipole correction. The structure is r²SCAN's, and in PBEsol and RPBE it's scaled evenly to that method's own bulk volume, without being relaxed again. The self-consistent run, which gives the work function, has a Gaussian smearing of 0.06 eV, and k-points that span 60 Å or more. In its fixed potential we took the bands and their slopes at 162 k-points in r²SCAN. Our own script then continued each level linearly across its cell of that mesh, found the chemical potential at 300 K, and averaged the number of open channels over the electrons' energies. The bulk's values are calculated likewise, along the same direction. The nominal thickness is that of a layer that holds the conductor's atoms at the bulk's mean volume for an atom. The adsorption energy is over the bare film and half of a molecule of O2, at 0 K and with no zero-point energy, so a negative one binds. 1 fΩ m² is 10⁻¹⁵ Ω m², and one quantum is 77.5 µS.", "structure_found_by": "It's a flat cut through the crystal. It keeps r²SCAN's bulk lattice along its plane, in the shortest repeat. PBEsol relaxed all its atoms, both as cut and from a shaken start with no symmetry. The shaken one ended no lower, to within 9 meV, so r²SCAN then relaxed the other. Longer repeats and other packings weren't searched, so it needn't be the lowest form, and a real film might reconstruct or break up. One O atom in each repeat was then set on the upper face at 6 places in turn, and the whole film was shaken and relaxed in PBEsol. Those ended up to 0.67 eV apart, and r²SCAN relaxed the lowest, in any symmetry that it nearly had and that cost it no energy. Other coverages, other orders and starts beneath the face weren't tried. The cover has one atom in each repeat of the bare film, or 3.5 per nm². It's perfectly ordered, so it changes the bands but scatters nothing. Its atoms lie 5.1 Å apart, in rows that are 5.6 Å apart and run at 0° to [100] and 90° to [001]. r²SCAN's relaxation has 0.1 eV of smearing, and k-points that span 40 Å or more. With those it also tried a start with parallel moments and one with mixed signs. No moment of 0.1 μB stayed that lowers the cell by 3 meV, so the final runs start with no spin.", "tests": "Our sums gave free electrons' exact conductance within 1% in one, two and three dimensions, but they can miscount at a node or a small gap, usually upwards, unless the mesh there is very fine. Several metals' bulk conductances are within about 1% of those that a second code, our DFT code, gave by another method, and CoSi's and CuAl2's within 3%. A finer mesh moved most tested bulks' by at most about 1%. In seven films, of Cu, Ru, Mo, NiAl, MoP, CoSi and NbAs, a cutoff of 600 eV, 5 Å more vacuum, denser k-points or a finer mesh for the bands moved r²SCAN's conductance by at most 1.1%, its excess energy by 0.4% and its work function by 0.03 eV (0.7%). ", "lab_check": "The conductance hasn't been checked against measurements. The work functions missed our check, on 24 clean faces of ten elements, in films of 1.5 nm or more, against Derry, Kern and Worth's recommended values (as arXiv:1902.07811 quotes them). On average r²SCAN's were 0.28 eV (5.9%) off, PBEsol's 0.20 eV (4.2%) and RPBE's 0.41 eV (8.7%), mostly too low, where our mark was 5%. Their changes between faces were 38 to 43% off, against a mark of 35%, though about 89% had the right sign.", "results": {"r²SCAN": {"ballistic_conductance_along": {"[100]": {"in_quanta_of_2e2_over_h_per_nm_of_width": 7.06, "per_area_of_the_cross_section_per_fOhm_m2": 0.469, "the_bulk's_per_fOhm_m2": 0.647, "over_the_bulk's": 0.724, "over_the_bare_film's": 0.785, "quanta_with_the_chemical_potential_shifted_by_eV": {"-0.2": 6.1, "-0.1": 6.79, "+0.1": 7.57, "+0.2": 7.8}, "conductivity_over_the_bulk's_if_all_states_had_one_lifetime": 0.453}, "[001]": {"in_quanta_of_2e2_over_h_per_nm_of_width": 5.15, "per_area_of_the_cross_section_per_fOhm_m2": 0.341, "the_bulk's_per_fOhm_m2": 0.502, "over_the_bulk's": 0.68, "over_the_bare_film's": 0.765, "quanta_with_the_chemical_potential_shifted_by_eV": {"-0.2": 4.73, "-0.1": 5.18, "+0.1": 5.34, "+0.2": 4.96}, "conductivity_over_the_bulk's_if_all_states_had_one_lifetime": 0.336}}, "density_of_states_at_the_chemical_potential_per_eV_and_atom_of_the_conductor": 0.334, "the_bulk's_density_of_states": 0.248, "mean_of_the_two_faces'_work_functions_eV": 4.93, "adsorption_energy_eV_per_atom": -3.72}, "PBEsol": {"lengths_scaled_by": 0.9976, "ballistic_conductance_along": {"[100]": {"in_quanta_of_2e2_over_h_per_nm_of_width": 7.11, "per_area_of_the_cross_section_per_fOhm_m2": 0.473, "the_bulk's_per_fOhm_m2": 0.654, "over_the_bulk's": 0.723, "over_the_bare_film's": 0.788, "quanta_with_the_chemical_potential_shifted_by_eV": {"-0.2": 6.08, "-0.1": 6.92, "+0.1": 7.55, "+0.2": 7.86}, "conductivity_over_the_bulk's_if_all_states_had_one_lifetime": 0.45}, "[001]": {"in_quanta_of_2e2_over_h_per_nm_of_width": 5.27, "per_area_of_the_cross_section_per_fOhm_m2": 0.35, "the_bulk's_per_fOhm_m2": 0.511, "over_the_bulk's": 0.685, "over_the_bare_film's": 0.766, "quanta_with_the_chemical_potential_shifted_by_eV": {"-0.2": 4.73, "-0.1": 5.2, "+0.1": 5.48, "+0.2": 5.09}, "conductivity_over_the_bulk's_if_all_states_had_one_lifetime": 0.336}}, "density_of_states_at_the_chemical_potential_per_eV_and_atom_of_the_conductor": 0.351, "the_bulk's_density_of_states": 0.258, "mean_of_the_two_faces'_work_functions_eV": 4.93, "adsorption_energy_eV_per_atom": -3.61}, "RPBE": {"lengths_scaled_by": 1.0158, "ballistic_conductance_along": {"[100]": {"in_quanta_of_2e2_over_h_per_nm_of_width": 6.95, "per_area_of_the_cross_section_per_fOhm_m2": 0.454, "the_bulk's_per_fOhm_m2": 0.637, "over_the_bulk's": 0.712, "over_the_bare_film's": 0.778, "quanta_with_the_chemical_potential_shifted_by_eV": {"-0.2": 5.8, "-0.1": 6.69, "+0.1": 7.47, "+0.2": 7.72}, "conductivity_over_the_bulk's_if_all_states_had_one_lifetime": 0.441}, "[001]": {"in_quanta_of_2e2_over_h_per_nm_of_width": 5.05, "per_area_of_the_cross_section_per_fOhm_m2": 0.33, "the_bulk's_per_fOhm_m2": 0.49, "over_the_bulk's": 0.674, "over_the_bare_film's": 0.743, "quanta_with_the_chemical_potential_shifted_by_eV": {"-0.2": 4.5, "-0.1": 5.06, "+0.1": 5.64, "+0.2": 5.22}, "conductivity_over_the_bulk's_if_all_states_had_one_lifetime": 0.341}}, "density_of_states_at_the_chemical_potential_per_eV_and_atom_of_the_conductor": 0.371, "the_bulk's_density_of_states": 0.276, "mean_of_the_two_faces'_work_functions_eV": 4.76, "adsorption_energy_eV_per_atom": -3.24}}, "agreement_on_the_conductance_per_area": {"[100]": {"range_across_methods_as_percent_of_their_mean": 4, "it_is": "below the bulk's in every method"}, "[001]": {"range_across_methods_as_percent_of_their_mean": 6, "it_is": "below the bulk's in every method"}}, "inside_the_film": {"about": "In r²SCAN. The shares of the conductance along [100] weigh each state by its projections on the atoms' spheres, which favour d orbitals.", "layers": 7, "spacings_of_the_top_layers_in_the_bulk_and_here_A": [[1.669, 1.584], [1.669, 1.654], [1.669, 1.65]], "the_cover": {"atoms_per_nm2": 3.5, "height_over_the_conductor's_highest_atom_A": 0.97, "bonds_within_1.25_times_its_shortest_A": {"Si": [1.71, 1.72]}, "percent_of_the_conductance": 1.1}, "percent_of_the_conductance_by_layer_from_the_top": [["Ni2Si2", 14.1], ["Ni2Si2", 13.0], ["Ni2Si2", 13.1], ["Ni2Si2", 13.0], ["Ni2Si2", 12.9], ["Ni2Si2", 14.2], ["Ni2Si2", 18.6]]}, "structure_in_r²SCAN": {"repeat_A": [[5.1166, 0.0, 0.0], [0.0, 5.5713, 0.0]], "currents'_directions": {"[100]": [1.0, 0.0, 0.0], "[001]": [0.0, -1.0, 0.0]}, "atoms_A": [["Si", 3.4, -2.399, 7.572], ["Si", 0.84, -0.384, 7.588], ["Ni", 2.573, 1.057, 7.65], ["Ni", 0.017, -3.836, 7.67], ["Si", 4.126, 0.463, 9.187], ["Si", 1.587, -3.246, 9.19], ["Ni", 5.027, -1.717, 9.202], ["Ni", 2.469, -1.064, 9.19], ["Si", 3.411, -2.315, 10.858], ["Si", 0.877, -0.444, 10.842], ["Ni", 2.551, 1.057, 10.887], ["Ni", -0.012, -3.831, 10.865], ["Si", 4.15, 0.459, 12.519], ["Si", 1.587, -3.23, 12.515], ["Ni", 5.023, -1.726, 12.488], ["Ni", 2.457, -1.045, 12.561], ["Si", 3.472, -2.348, 14.157], ["Si", 0.808, -0.469, 14.2], ["Ni", 2.536, 1.075, 14.155], ["Ni", 0.004, -3.836, 14.172], ["Si", 4.166, 0.451, 15.814], ["Si", 1.554, -3.16, 15.804], ["Ni", 5.0, -1.667, 16.032], ["Ni", 2.472, -1.03, 15.653], ["Si", 3.291, -2.307, 17.507], ["Si", 1.159, -0.509, 17.552], ["Ni", 2.618, 1.145, 17.214], ["Ni", 0.049, -3.898, 17.365], ["O", 2.295, 4.211, 18.523]]}, "run_times": ["r²SCAN relaxation of a bulk crystal, in VASP, 2 runs (8 atoms): 88 to 351 s each on 16 vCPUs (AMD EPYC).", "r²SCAN bands of a bulk crystal, in VASP (8 atoms): 718 s on 32 vCPUs (AMD EPYC).", "PBEsol relaxation of a bulk crystal, in VASP, which ended unfinished (8 atoms): 273 s on 16 vCPUs (AMD EPYC).", "PBEsol relaxation of a bulk crystal, in VASP (8 atoms): 122 s on 16 vCPUs (AMD EPYC).", "PBEsol bands of a bulk crystal, in VASP (8 atoms): 364 s on 32 vCPUs (AMD EPYC).", "RPBE relaxation of a bulk crystal, in VASP, which ended unfinished (8 atoms): 314 s on 16 vCPUs (AMD EPYC).", "RPBE relaxation of a bulk crystal, in VASP (8 atoms): 87 s on 16 vCPUs (AMD EPYC).", "RPBE bands of a bulk crystal, in VASP (8 atoms): 421 s on 32 vCPUs (AMD EPYC).", "PBEsol relaxation of a film, in VASP, 9 runs (28 to 29 atoms): 195 to 1,750 s each on 32 vCPUs (AMD EPYC, Intel Xeon).", "r²SCAN relaxation of a film, in VASP, 2 runs (28 to 29 atoms): 630 to 1,988 s each on 32 vCPUs (AMD EPYC, Intel Xeon).", "r²SCAN single point of a film, in VASP, 5 runs (28 to 29 atoms): 1,008 to 2,117 s each on 32 vCPUs (AMD EPYC, Intel Xeon).", "r²SCAN bands of a film, in VASP, 2 runs (28 to 29 atoms): 1,847 to 2,851 s each on 32 vCPUs (Intel Xeon).", "r²SCAN single point of a bulk crystal, in VASP (8 atoms): 231 s on 16 vCPUs (AMD EPYC).", "PBEsol bands of a film, in VASP, 2 runs (28 to 29 atoms): 758 to 3,412 s each on 32 vCPUs (AMD EPYC, Intel Xeon).", "PBEsol single point of a bulk crystal, in VASP (8 atoms): 307 s on 16 vCPUs (AMD EPYC).", "RPBE bands of a film, in VASP, 2 runs (28 to 29 atoms): 1,092 to 2,677 s each on 32 vCPUs (AMD EPYC).", "RPBE single point of a bulk crystal, in VASP (8 atoms): 152 s on 16 vCPUs (AMD EPYC).", "PBEsol relaxation of a film, in VASP, which ended unfinished, 5 runs (29 atoms): 2,562 to 3,356 s each on 32 vCPUs (AMD EPYC, Intel Xeon).", "r²SCAN relaxation of a molecule, in VASP, 2 runs (2 atoms): 24 to 63 s each on 16 vCPUs (AMD EPYC).", "r²SCAN single point of a molecule, in VASP (2 atoms): 34 s on 16 vCPUs (AMD EPYC).", "PBEsol single point of a film, in VASP (28 atoms): 309 s on 32 vCPUs (AMD EPYC).", "PBEsol relaxation of a molecule, in VASP, 2 runs (2 atoms): 14 to 30 s each on 16 vCPUs (AMD EPYC).", "PBEsol single point of a molecule, in VASP (2 atoms): 14 s on 16 vCPUs (AMD EPYC).", "RPBE single point of a film, in VASP (28 atoms): 520 s on 32 vCPUs (AMD EPYC).", "RPBE relaxation of a molecule, in VASP, 2 runs (2 atoms): 17 to 28 s each on 16 vCPUs (AMD EPYC).", "RPBE single point of a molecule, in VASP (2 atoms): 13 s on 16 vCPUs (AMD EPYC)."]}